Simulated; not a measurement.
{"formula": "SrRu2Zn2B", "space_group": "P4/mmm", "property": "surface energy and work function", "of": {"face": "(1 0 0)", "terminations": ["RuZn2, with SrRuB at 2.10 Å beneath it as cut", "SrRuB, with RuZn2 at 2.10 Å beneath it as cut"]}, "method": {"name": "r²SCAN on a slab", "program": "dft", "known_error": "In our r²SCAN tests on four faces of Fe and Ni, work functions were 0.25 to 1.0 eV too low, and Fe's mean surface energy matched measurement; other magnets' are untested."}, "notes": ["The slab was started in the crystal's magnetic order, and no other was tried at the face.", "The surface stress is rough: in our test on one face of a metal, it went from 0.8 to 1.9 N/m with the mesh and the thickness.", "The slab's two sides differ, so its energy and stress are their means, and any pair of numbers is in the order of the terminations.", "The slab is bare and stoichiometric. A learned potential (PET-OMat) chose its cut and starting positions, from which r²SCAN relaxed it, with its middle held. A reconstruction may have been missed, and no other thickness was tried."], "caution": "The crystal's structure or ground state is in some doubt; see the notes after the results.", "values": {"mean_surface_energy_J_per_m2": 1.63, "work_function_eV": [4.24, 3.12], "mean_tensile_surface_stress_averaged_over_directions_N_per_m": 1.6, "outer_atoms_move_out_from_slab_middle_A": [{"Ru": -0.2, "Zn": 0.1}, {"Sr": 0.1, "Ru": -0.02, "B": -0.08}]}, "structure": {"cell": {"a": 4.207, "c": 5.659}, "sites": [["Sr", "1a", 0, 0, 0], ["Ru", "2e", 0, 0.5, 0.5], ["Zn", "2h", 0.5, 0.5, 0.2423], ["B", "1b", 0, 0, 0.5]], "relaxed_in": "r²SCAN", "starting_structure": "a calculated one, made by putting other elements into a structure from the Materials Project or the Crystallography Open Database and relaxing it with the learned potential PET-OMat", "slab": {"atoms": 18, "thickness_A": 12.6, "surface_cell": {"a": 4.21, "b": 5.66, "gamma": 90.0}}}, "ground_state": {"method": "r²SCAN", "program": "dft", "energy_above_hull_meV_per_atom": 30, "magnetic_order": "ferromagnetic", "kind_of_order_is_decided_in_this_method": false}, "notes_on_the_results": {"notes": ["The cut breaks 16.8 Sr–Zn (3.28 Å), 8.4 Ru–Ru (2.97 Å), 8.4 Ru–Zn (2.56 Å), 8.4 Sr–Ru (3.53 Å) and 4.2 Ru–B (2.10 Å) bonds per nm², for the two new faces together.", "The remaining notes are on the crystal's structure and ground state.", "The magnetic order is undecided, since the lowest states are too close to rank with confidence. DFT often gives a metal weak moments that the real one lacks, so this one's may not be real."]}, "run_times": {"this_property": ["The learned potential PET-OMat, first guess at the structure, which DFT may not use (6 atoms): 10 s on 4 vCPUs (AMD EPYC).", "The learned potential PET-OMat, screening and relaxations of candidate slabs, 3 runs (at most 96 atoms): from 30 s (1 face) to 4.2 min (12 faces) on 16 vCPUs (AMD EPYC), summing to 5.5 min.", "r²SCAN relaxation in a fixed cell, 6 runs (spin-polarised, cell with vacuum): from 24 s (12 atoms, 81 k-points, 4 steps) to 3.0 min (48 atoms, 27 k-points, 5 steps) on 16 vCPUs, summing to 11 min.", "r²SCAN single point, 10 runs (spin-polarised): from 10 s (6 atoms, 2,028 k-points) to 8.5 min (48 atoms, 52 k-points, cell with vacuum) on 16 vCPUs, summing to 15 min.", "Together these used 8.2 vCPU-hours.", "These runs were for 5 cuts of its faces together."]}}